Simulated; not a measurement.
{"property": "capture of carriers at a defect's level", "host": "silicon", "formula": "Si", "space_group": "Fd-3m", "defect": "As on a site of Si next to a vacancy of Si", "symbol": "As_Si–v_Si", "level": "(0/-1)", "series": ["Capture at the levels of As_Si–v_Si in silicon", "Capture at the (0/-1) level of As_Si in silicon, alone and with a neighbouring defect", "Capture at the (0/-1) level of v_Si in silicon, alone and with a neighbouring defect"], "method": "Every value is calculated by DFT, and not measured, in our plane-wave PAW DFT code. Each is under its method's name: the screened hybrid HSE06; DD-r²SCAN, which is r²SCAN with a share of 1/ε∞ = 0.089 of unscreened exact exchange; the middle-range hybrid HISS; or plain r²SCAN, whose gap is too narrow. The cell has 216 sites, on r²SCAN's lattice, with a shifted 2×2×2 k-mesh and smooth cutoffs centred on 300 eV (HSE06 and HISS) and 390 eV (DD-r²SCAN and r²SCAN). Each charge's start came from a search of many sites, shapes and spins in r²SCAN and HSE06, on an earlier build. HSE06 relaxed those starts. To find two states that a downhill path joins, one charge's structure is then given the other charge and relaxed. Each method relaxed both states at those spins, and followed each along the line through the minima, with closed shells kept unpolarised. Lower electronic states were searched for at both minima's structures, and not at the other points. The points take a looser SCF tolerance than the default, which moved a test's energy by under 0.2 meV. Where the carrier leaves its orbital on the defect, the difference of the two curves is extended as a straight line. Levels have Kumagai and Oba's correction (Phys. Rev. B 89, 195205), and count from that method's own band edges. Cross-sections follow Alkauskas, Yan and Van de Walle (Phys. Rev. B 90, 075202), on each method's anharmonic curves. All take HSE06's electron–phonon coupling with the bands within 26 meV of the edge, uncorrected for the cell's charge, and a point charge's Sommerfeld factor at HSE06's harmonic mean mass. That analysis is by our own code. There is no spin–orbit coupling, dispersion term, vibrational entropy or narrowing of the gap by vibrations.", "lab_check": {"result": "This kind missed most of the marks that were set before it was compared with measurements. Only its levels passed. The figures are HSE06's, mostly for Si, Ge and GaN, and no gate oxide or silicon nitride was checked.", "levels": "Passed in HSE06 and DD-r²SCAN, and missed in the other two. 55 of 57 were found, and missed by 0.13 eV on average (10% of the gap), and by up to 0.67. DD-r²SCAN's missed by 0.13, HISS's by 0.18 and r²SCAN's by 0.28. Differences within a host missed by 0.14 eV, which is 90% of their mean size, though those over 0.2 eV had the right sign in 93% of pairs. The only three in oxides (Ga₂O₃ and ZnO) were all about 0.4 eV too shallow (34 to 71% of their depth). HSE06's gaps of GaN and AlN are 8% too narrow, and the other hybrids' 5 to 16% too wide. Oxides' gaps may be further off.", "relaxation_energies": "Missed. 20 were too large by 0.17 eV on average (53% of the measured mean), as an offset and not a factor, and the other hybrids' were larger still. In GaN about 0.07 eV of that comes from how the measured ones are defined. Changes within a host were good to 28%, and those over 0.1 eV had the right sign in 96% of pairs. Ten phonon energies were 37% too low, largely as they leave out the ions beyond the cell.", "light": "Missed. All 16 energies were too low, by 0.45 eV on average (17%; DD-r²SCAN's missed by 12% and HISS's by 11%) and by up to 1.3 in ZnO, though changes over 0.2 eV within a host all had the right sign. Ten widths in GaN were within 11% on average, but their order was unreliable.", "cross_sections": "Missed badly. 30 of 44 got a value. The 16 that release under three times their relaxation energy were off by a median factor of 10, and by up to 10⁵. The other 14 were off by a median factor of about 6,000, and by up to 10¹⁰ or more, nearly all too low, as were all 7 at attractive centres.", "barriers": "Missed. The cross-sections' own had a value for only 11, which missed by 0.02 eV on average, or as much as their size. Of the 16 classical barriers on the curves, 8 were under 0.1 eV, and the rest were 0.12 to 2.3 eV. So a high barrier or a small cross-section here doesn't show that the real capture is slow."}, "known_error": "A random sample, of 69 levels of 25 defects, was repeated in HSE06 in a cell about twice as large, at one k-point. In gaps over 2 eV the levels moved by 0.3% of the gap on average, the relaxation energies by 1.5% of their mean and the barriers by 5% of theirs. In narrower gaps those were 1.3%, 7% and 27%, the last mostly in a few cases. Cross-sections typically moved under twofold, but at worst by over 10⁵ (in Ge). By the later, fuller set of those repeats, about one in nine distances between the minima, and one in seven Huang–Rhys factors, moved by 10% or more. Searching 26 crossings in all coordinates changed their barriers by about 20% of their mean, and lowered 5 by over 0.1 eV. In a small cell, VASP's HSE06 repeated 172 sums of the two relaxation energies to 0.3% of their mean in the wider gaps, and to 0.5% in the narrower. In one more it ended in another electronic state, and was 55% higher. A barrier that rests on an extended curve is rough. Searching 61 defects again, with three times the random moves, found a lower state at 7 of their 183 stable charges (4%).", "definitions": "Q is the mass-weighted distance along the straight line from the higher charge's minimum (x = 0) to the lower's (x = 1). A charge's relaxation energy is its energy at the other's structure above its own minimum. Its phonon energy is from the cell's curvature along Q about that minimum, and its Huang–Rhys factor counts the phonons in its relaxation. A barrier on the curves is the least classical energy at which the two states meet, with the carrier at its band's edge. Tunnelling or a crossing off the line can make a real activation energy far lower, and a repulsive centre's field adds to it. Marcus's is (released − λ)²/4λ, for the mean relaxation energy λ, where the two are within twofold. A capture is inverted if it releases more than the final charge's relaxation energy. Light's energies are vertical ones, between the level and that band's edge. They're given where they lie in the gap and both charges keep the carrier on the defect, and don't show that it glows. A width is at half height, for a Gaussian. It takes one vibration along the line for all those in the cell, and so is narrower than they would give wherever soft and stiff ones both take part. A cross-section is for direct capture by many phonons alone, into one final structure, and is the coefficient over √(3kT/m), with the density-of-states mass. It leaves out capture through excited or hydrogen-like states, other vibrations, Auger capture and light, so a real one can be far larger. The carrier is taken to be in its band, though many oxides trap holes by themselves. A host's atom between the sites, with an empty site beside it, has sometimes just swung aside by about 1 Å, with its bonds whole. A small v is a vacancy.", "notes_with_values_in_HSE06_unless_they_name_another_method": ["Some of these results are doubtful; see the notes after them."], "band_gap_eV": {"HSE06": 1.14, "DD-r²SCAN": 1.15, "HISS": 1.42, "r²SCAN": 0.77}, "level_above_valence_band_eV": {"HSE06": 0.8, "DD-r²SCAN": 0.83, "HISS": 1.16, "r²SCAN": 0.59}, "distance_between_the_minima_u½Å": {"HSE06": 4.3, "DD-r²SCAN": 4.2, "HISS": 4.35, "r²SCAN": 4.07}, "longest_move_of_an_atom_Å": {"HSE06": 0.43, "DD-r²SCAN": 0.42, "HISS": 0.45, "r²SCAN": 0.42}, "states": [{"charge": 0, "net_spin_μB": 1, "structure_in_HSE06": "One As lies on a 4-fold site of Si, with 3 Si at 2.39 to 2.41 Å. A 4-fold site of Si is empty, 2.20 Å from the As.", "relaxation_energy_eV": {"HSE06": 0.3, "DD-r²SCAN": 0.3, "HISS": 0.43, "r²SCAN": 0.24}, "phonon_energy_meV": {"HSE06": 16, "DD-r²SCAN": 17, "HISS": 18, "r²SCAN": 16}, "Huang_Rhys_factor": {"HSE06": 18.0, "DD-r²SCAN": 18.0, "HISS": 23.0, "r²SCAN": 15.0}}, {"charge": -1, "net_spin_μB": 0, "structure_in_HSE06": "One As lies on a 4-fold site of Si, with 3 Si at 2.40 Å. A 4-fold site of Si is empty, 2.22 Å from the As.", "relaxation_energy_eV": {"HSE06": 0.27, "DD-r²SCAN": 0.28, "HISS": 0.25, "r²SCAN": 0.23}, "phonon_energy_meV": {"HSE06": 16, "DD-r²SCAN": 15, "HISS": 15, "r²SCAN": 15}, "Huang_Rhys_factor": {"HSE06": 17.0, "DD-r²SCAN": 18.0, "HISS": 17.0, "r²SCAN": 16.0}}], "electron_capture": {"reaction": "As_Si–v_Si(0) + e⁻ → As_Si–v_Si(-1)", "centre": "neutral", "energy_released_eV": {"HSE06": 0.34, "DD-r²SCAN": 0.32, "HISS": 0.26, "r²SCAN": 0.18}, "barrier_on_the_curves_eV": {"HSE06": 0.06, "DD-r²SCAN": 0.02, "HISS": 0.0, "r²SCAN": 0.01}, "Marcus's_barrier_eV": {"HSE06": 0.0, "DD-r²SCAN": 0.0, "HISS": 0.0, "r²SCAN": 0.0}, "emitted_light_eV": {"HSE06": 0.07}, "absorbed_light_that_frees_the_carrier_eV": {"HSE06": 0.64, "DD-r²SCAN": 0.62, "HISS": 0.69, "r²SCAN": 0.42}, "direct_multiphonon_cross_section_at_300_K_cm²": {"HSE06": 4.6e-14, "DD-r²SCAN": 1e-13, "HISS": 9.7e-14, "r²SCAN": 2.9e-14}, "its_range_among_the_hybrids_in_decades": 0.3, "in_HSE06": {"coupling_eV_per_u½Å": 0.018, "coupling_taken_at": "As_Si–v_Si(-1)", "Sommerfeld_factor_at_300_K": 1.0, "coefficient_at_300_K_cm³_per_s": 9.4e-07, "cross_section_cm²": {"150 K": 3.6e-14, "450 K": 5.1e-14}, "its_activation_energy_near_300_K_eV": 0.01}}, "hole_capture": {"reaction": "As_Si–v_Si(-1) + h⁺ → As_Si–v_Si(0)", "centre": "attractive", "energy_released_eV": {"HSE06": 0.8, "DD-r²SCAN": 0.83, "HISS": 1.16, "r²SCAN": 0.59}, "barrier_on_the_curves_eV": {"HSE06": "not found, as the level stops moving", "DD-r²SCAN": "not found, as the level stops moving", "HISS": "not found, as the level stops moving", "r²SCAN": "not found, as the level stops moving"}, "Marcus's_barrier_eV": {"HSE06": 0.23, "DD-r²SCAN": 0.26, "HISS": 0.49, "r²SCAN": 0.13}, "emitted_light_eV": {"HSE06": 0.5, "DD-r²SCAN": 0.53, "HISS": 0.73, "r²SCAN": 0.35}, "its_width_at_0_K_eV": {"HSE06": 0.07, "DD-r²SCAN": 0.08, "HISS": 0.1, "r²SCAN": 0.07}, "absorbed_light_that_frees_the_carrier_eV": {"HSE06": 1.07, "DD-r²SCAN": 1.11, "HISS": 1.41}, "no_cross_section": "The curves give none."}, "agreement_between_methods": {"the_level_lies": {"in the gap's upper half": "HSE06, DD-r²SCAN, HISS and r²SCAN"}, "the_electron's_capture_is": {"inverted": "HSE06, DD-r²SCAN and HISS", "not inverted": "r²SCAN"}, "the_hole's_capture_is": {"inverted": "HSE06, DD-r²SCAN, HISS and r²SCAN"}, "range_of_λ_among_the_hybrids_as_percent_of_its_mean": 18}, "atoms_in_HSE06": {"orbital_that_takes_the_carrier": "By Löwdin's projections at x = 0.5 and one k-point, which can make like atoms differ, it has 40% on Si6 (mostly p) and 11% on Si1 (mostly p), and 12% on the half of the atoms that is furthest from the defect.", "bonds_and_near_distances_that_change_most_Å_from_0_to_-1": ["Si2–Si6 3.663 → 2.821", "Si2–As1 3.537 → 3.320", "Si6–As1 3.767 → 3.579", "Si9–Si2 2.381 → 2.537", "Si6–Si11 2.341 → 2.458", "Si13–Si11 2.363 → 2.414", "Si12–Si9 2.378 → 2.430", "Si1–Si8 2.500 → 2.458", "Si10–Si2 2.366 → 2.405"], "shortest_distances_between_a_vacancy's_neighbours_Å": ["Si–Si 2.89 → 2.82 (3.85 in the perfect crystal)", "Si–Si 3.66 → 2.82 (3.85 in the perfect crystal)", "Si–As 3.54 → 3.32 (3.85 in the perfect crystal)", "Si–As 3.54 → 3.58 (3.85 in the perfect crystal)", "Si–Si 3.66 → 3.55 (3.85 in the perfect crystal)", "Si–As 3.77 → 3.58 (3.85 in the perfect crystal)"], "columns": "atom | place at x = 0, in Å from the defect's middle | move to x = 1, in Å | moments at x = 0 and 1, in μB", "nearest_atoms": ["As1 | -0.63 0.64 -0.63 | -0.01 -0.01 -0.02 | 0.02 0.00", "Si1 | -0.36 -2.02 1.68 | -0.10 -0.03 0.02 | 0.03 0.00", "Si2 | 1.68 -2.02 -0.36 | -0.01 0.34 0.27 | 0.03 0.00", "Si3 | 0.57 2.11 -2.10 | 0.01 -0.01 0.00 | 0.00 0.00", "Si4 | -2.10 2.11 0.57 | -0.01 -0.01 -0.01 | 0.00 0.00", "Si5 | -2.10 -0.58 -2.10 | -0.02 -0.01 0.00 | 0.01 0.00", "Si6 | 2.03 0.73 2.03 | 0.01 -0.27 -0.33 | 0.46 0.00", "Si7 | 3.15 -0.67 -1.87 | 0.04 0.02 0.02 | 0.00 0.00", "Si8 | -1.87 -0.67 3.15 | -0.04 -0.05 0.02 | 0.00 0.00", "Si9 | 0.60 -3.35 -2.02 | 0.04 0.16 0.16 | 0.02 0.00", "Si10 | 3.31 -3.38 0.68 | -0.04 0.10 0.03 | 0.00 0.00", "Si11 | 0.65 2.09 3.34 | 0.06 -0.18 -0.17 | 0.04 0.00", "Si12 | 1.98 -4.70 -3.41 | -0.03 0.08 0.08 | 0.01 0.00", "Si13 | 2.00 3.45 4.72 | -0.01 -0.10 -0.10 | 0.04 0.00"]}, "curves_in_HSE06": {"columns": "x | Q in u½Å | the cell's energy in eV above its own minimum, of As_Si–v_Si(0) | of As_Si–v_Si(-1). Brackets mark a point that the curve leaves out, as one charge's electrons are changing their state there or before it, and a dash one that wasn't obtained.", "points": ["-1.80 | -7.74 | 2.597 | (3.098)", "-1.34 | -5.78 | 1.406 | 1.863", "-0.91 | -3.93 | 0.617 | 1.028", "-0.53 | -2.29 | 0.196 | 0.564", "0.00 | 0.00 | 0.000 | 0.273", "0.25 | 1.08 | 0.034 | 0.181", "0.50 | 2.15 | 0.116 | 0.096", "0.75 | 3.23 | 0.210 | 0.030", "1.00 | 4.30 | 0.298 | 0.000", "1.58 | 6.81 | 0.845 | 0.420", "1.67 | 7.17 | 1.049 | 0.616", "1.88 | 8.11 | 1.925 | 1.475", "2.06 | 8.85 | 3.160 | 2.703"]}, "host_crystal": {"primitive_cell_Å": ["0.0000 2.7221 -2.7221", "-2.7221 -2.7221 0.0000", "0.0000 2.7221 2.7221"], "supercell_matrix": [[-3, -6, -3], [-3, 0, 3], [-3, 0, -3]], "nearest_image_Å": 16.3, "means_over_directions_in_HSE06": {"optical_permittivity": 11.22, "static_permittivity": 11.2}, "masses_of_one_band_and_valley_in_HSE06": {"electron": {"density_of_states": 0.32, "harmonic_mean": 0.26}, "hole": {"density_of_states": 0.57, "harmonic_mean": 0.22}}}, "notes_on_the_results": {"notes_with_values_in_HSE06_unless_they_name_another_method": ["In the search for starts As_Si–v_Si(-1) had another spin within 0.1 eV, so its spin is undecided.", "In r²SCAN the search's lowest As_Si–v_Si(-1) had a net spin of 2 μB, but that method's values here are at HSE06's spin.", "At the other charge's structure As_Si–v_Si(-1) has a lower electronic state than the one whose values are given: by 0.10 eV in DD-r²SCAN (net spin 0 μB) and 0.05 eV in r²SCAN (net spin 2 μB).", "In HSE06, DD-r²SCAN, HISS and r²SCAN the level stops moving along the line before it reaches the valence band. An excited state, which an extended curve may follow, or other motions could still take it there, so this doesn't show that holes are captured slowly.", "In HSE06, DD-r²SCAN, HISS and r²SCAN the carrier moves to other atoms on the way to the valence band, and the curves follow it. Its first orbital might still reach the band."]}, "run_times": ["HSE06 relaxation and search for lower electronic states in our DFT code, 3 runs (215 atoms): 34 to 54 s each on one H200.", "HSE06 in our DFT code: both charges' relaxations, the points of both curves, and the searches for lower electronic states (215 atoms): 281 s on one H200.", "HSE06 relaxation of the perfect supercell, and band edges in the primitive cell, in our DFT code (216 atoms): 23 s on one H200.", "HSE06 electron–phonon couplings with the band edges in our DFT code (215 atoms): 224 s on one H200.", "DD-r²SCAN in our DFT code: both charges' relaxations, the points of both curves, and the searches for lower electronic states (215 atoms): 684 s on one H200.", "DD-r²SCAN relaxation of the perfect supercell, and band edges in the primitive cell, in our DFT code (216 atoms): 20 s on one H200.", "HISS in our DFT code: both charges' relaxations, the points of both curves, and the searches for lower electronic states (215 atoms): 347 s on one H200.", "HISS relaxation of the perfect supercell, and band edges in the primitive cell, in our DFT code (216 atoms): 29 s on one H100.", "r²SCAN in our DFT code: both charges' relaxations, the points of both curves, and the searches for lower electronic states (215 atoms): 2,663 s on 32 vCPUs (AMD EPYC).", "r²SCAN relaxation of the perfect supercell, and band edges in the primitive cell, in our DFT code (216 atoms): 44 s on 32 vCPUs (AMD EPYC)."]}